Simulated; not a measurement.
{"formula": "CdSiP2", "space_group": "I-42d", "property": "the electronic and static permittivities, Born charges and optical vibrations at Γ", "method": {"name": "the dielectric response, starting from the crystal as relaxed in revPBE+D3", "program": "our DFT code", "run_in": "revPBE+D3", "as_run": ["Our DFT code calculated the response to a field and the vibrations at Γ by perturbation theory in revPBE+D3, for the relaxed crystal. The k-mesh may be coarse for the vibrations. It wasn't refined further, since a small error in their forces would change the static permittivity by under 4%."], "by_quantity": ["birefringence: revPBE+D3, of the electrons alone, at long wavelengths; in size", "refractive index: revPBE+D3, of the electrons alone, at long wavelengths"], "in_general": "Perturbation theory gives the electronic permittivity and, except in most magnets, the Born charges. Where it can't take the ground state's functional, another stands in. Harmonic vibrations give the ions' part. Against measurements, r²SCAN's electronic permittivity was typically 5% off (HSE06's 2%), at worst 31% high or 66% low, and the top frequency 3%. Across 120 crystals, r²SCAN's static permittivity was typically 4% off below 20, and 21% above. Our DFT code gives the electrons' response and force constants. A repeat uses VASP. Our own scripts take slopes where runs give only forces or Berry phases, impose symmetry and sum rules, find the modes, and apply Gonze and Lee's formulas.", "caveats": ["In our tests r²SCAN's ε∞ was 7% above measurement in GaAs, but 29% in Cu₂O, whose band edge has d states."]}, "notes": ["Our DFT code calculated the response to a field and the vibrations at Γ by perturbation theory in revPBE+D3, for the relaxed crystal. The k-mesh may be coarse for the vibrations. It wasn't refined further, since a small error in their forces would change the static permittivity by under 4%."], "caution": "Some of these results are doubtful; see the notes after them.", "structure": {"cell": {"a": 5.644, "c": 10.3}, "sites": [["Cd", "4a", 0, 0, 0], ["Si", "4b", 0, 0, 0.5], ["P", "8d", 0.2952, 0.25, 0.125]], "relaxed_in": "revPBE+D3", "starting_structure": "a calculated one from the Open Quantum Materials Database"}, "values": {"electronic_permittivity": 10.45, "static_permittivity": 12.7, "refractive_index": 3.233, "birefringence": 0.064, "lowest_optical_vibration_at_Γ_in_cm⁻¹": 58, "highest_vibration_at_Γ_without_the_longitudinal_shift_in_cm⁻¹": 502, "highest_vibration_at_Γ_with_the_longitudinal_shift_in_cm⁻¹": 522}, "notes_on_the_results": {"notes": ["Electronic permittivity ε∞, with the ions held: 10.59 in the plane of a and b and 10.18 along c, with a mean of 10.45. Well below the gap and above the vibrations, the mean gives a refractive index of 3.233, and the birefringence is 0.064, with the lower index for a field along c. In revPBE+D3, whose gaps are usually too narrow, the least direct gap is only 1.30 eV, so the index and the figures that follow from it may be too large. In our tests r²SCAN's ε∞ was 7% above measurement in GaAs, but 29% in Cu₂O, whose band edge has d states.", "Born charges in e, as means over directions: Cd +1.93 (principal values +1.60, +2.10 and +2.10), Si +2.32, P −2.13 (principal values −2.47, −2.13 and −1.79).", "Static permittivity, with the ions free and the cell held: 12.9 in the plane of a and b and 12.2 along c, with a mean of 12.7. Of the 2.23 that the ions add to the mean, 0.48 comes from the vibration at 502 cm⁻¹ (kinetic energy 51% Si and 49% P), 0.38 from that at 298 cm⁻¹ (85% P) and 0.35 from that at 152 cm⁻¹ (35% P, 34% Si and 31% Cd). The polar vibrations' mean frequency, weighted by what each adds and taken over inverse squares, is 270 cm⁻¹. That leaves out those under 152 cm⁻¹, which together add only 0.09.", "Optical vibrations at Γ, without the longitudinal shift, in cm⁻¹: 58* (×2), 86, 104*, 152* (×2), 248* (×2), 289* (×2), 298*, 299, 311, 333, 397, 462, 468* (×2), 502*, 502* (×2). Those marked * are infrared-active. The lowest one's kinetic energy is 79% Cd and 18% P, and the highest one's 51% Si and 49% P. With the field that a long polar wave brings, the highest frequency in any direction is 522 cm⁻¹."], "on_the_method": {"caveats": ["In revPBE+D3, whose gaps are usually too narrow, the least direct gap is only 1.30 eV, so the index and the figures that follow from it may be too large."]}}, "run_times": {"this_calculation": ["Our DFT code, revPBE+D3 DFPT Γ-point phonons, permittivity and Born charges with their ground state (8 atoms, 147 k-points, 147-point k-mesh for the density and further k-points of its own for the field's response): 17 s on 16 vCPUs (AMD EPYC)."]}}